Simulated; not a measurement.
{"formula": "Ti2Rh6H", "space_group": "Fm-3m", "property": "Bader charges", "method": {"name": "r²SCAN, with Bader's analysis of the density", "program": "our DFT code", "known_error": "In our tests on over 100 crystals, our DFT code's and VASP's mean charges of an element differed by 0.01 e in the median, and by about 0.3 e at most, in perchlorates, where our DFT code's match a calculation with all the electrons."}, "notes": ["A Bader charge is not an oxidation state: in a salt it's usually smaller, and in an alloy it also counts how the atoms share the space.", "Our own script averages the atoms' charges, and gives any maximum of the density on a bond between two like atoms of a non-metal or metalloid to those atoms.", "Electrons between the atoms, as in an electride, count as an atom's unless the density has a maximum there."], "structure": {"cell": {"a": 7.691}, "sites": [["Ti", "8c", 0.25, 0.25, 0.25], ["Rh", "24e", 0.2525, 0, 0], ["H", "4a", 0, 0, 0]], "relaxed_in": "r²SCAN", "starting_structure": "a calculated one, made by putting other elements into a structure from the Materials Project or the Crystallography Open Database and relaxing it with the learned potential PET-OMat"}, "values": {"mean_charges_e": {"Ti": 1.57, "Rh": -0.51, "H": -0.1}, "mean_basin_volumes_Å3": {"Ti": 9.0, "Rh": 15.6, "H": 2.3}}, "ground_state": {"method": "r²SCAN", "program": "our DFT code", "energy_above_hull_meV_per_atom": 0, "magnetic_order": "none"}, "run_times": {"this_property": ["Our DFT code, r²SCAN single point with Bader charges (9 atoms, 9×9×9 k-mesh): 21 s on 4 vCPUs (Intel Xeon)."]}}